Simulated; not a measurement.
{"formula": "Sc7BCl12", "space_group": "R3", "property": "surface energy and band edges", "of": {"face": "(1 0 -1 0)", "terminations": ["Cl, with Cl at 0.93 Å, Cl at 1.42 Å, Sc (out of ScCl) at 1.64 Å, Cl at 2.08 Å, Sc at 2.17 Å, Cl at 2.57 Å, ScCl at 2.98 Å and ScB at 3.50 Å beneath it as cut", "Cl, with Cl at 0.91 Å, Cl (out of ScCl) at 1.54 Å, Sc at 1.68 Å, Cl at 2.00 Å, Sc at 2.15 Å, Cl at 2.60 Å, ScCl at 2.96 Å and ScB at 3.51 Å beneath it as cut"]}, "method": {"name": "r²SCAN on a slab, with HSE06 for the band edges that are marked so", "program": "dft", "known_error": "Magnets with a gap are untested, and on ten faces of other crystals ionisation energies were on average 0.8 eV too low in r²SCAN and 0.4 eV off in HSE06, and up to 1.7 and 1.1 too low."}, "notes": ["The slab was started in the crystal's magnetic order, and no other was tried at the face.", "The moments are sizes, for each element's outermost atoms, however deep those lie. Each is within a sphere whose radius is about 0.4 of its atom's shortest bond, so a change in that bond at the face changes the value by that alone.", "The cut isn't flat, but goes round some atoms.", "The cut breaks 6.9 Sc–Cl (2.76 to 2.77 Å) bonds per nm², for the two new faces together.", "The slab's two sides differ, so its energy and stress are their means, and any pair of numbers is in the order of the terminations.", "The slab's atoms weren't shaken in DFT, so any distortion that orders the orbitals at the face may have been missed. In our tests with a U on six faces whose ions have a choice of orbitals, shaking lowered two surface energies, by 12 and 23%.", "The slab is bare and stoichiometric. A learned potential (PET-OMat) chose its cut and starting positions, from which r²SCAN relaxed it, with its middle held. A reconstruction may have been missed.", "The remaining notes are on the crystal's structure and ground state.", "r²SCAN can choose the wrong magnetic order, or give one to a crystal that really has none."], "caution": "Some of these results are doubtful; see the notes after them.", "structure": {"cell": {"a": 13.091, "c": 8.915}, "sites": [["Sc", "3a", 0, 0, 0], ["Sc", "9b", 0.0445, 0.164, 0.3705], ["Sc", "9b", 0.1608, 0.1173, 0.6695], ["B", "3a", 0, 0, 0.5155], ["Cl", "9b", 0.0243, 0.5869, 0.1785], ["Cl", "9b", 0.0512, 0.1839, 0.8521], ["Cl", "9b", 0.1063, 0.3575, 0.1896], ["Cl", "9b", 0.1734, 0.1251, 0.1809]], "relaxed_in": "r²SCAN", "starting_structure": "a measured one from the Crystallography Open Database", "slab": {"atoms": 200, "thickness_A": 18.9, "surface_cell": {"a": 13.09, "b": 17.83, "gamma": 90.0}}}, "values": {"mean_surface_energy_J_per_m2": 0.23, "ionisation_energy_eV": [4.14, 4.14], "electron_affinity_eV": [3.83, 3.83], "ionisation_energy_hse06_eV": [4.35, 4.35], "electron_affinity_hse06_eV": [3.42, 3.42], "mean_tensile_surface_stress_averaged_over_directions_N_per_m": 0.0, "outer_atoms_move_out_from_slab_middle_A": [{"Cl": -0.07}, {"Cl": -0.07}], "moment_within_spheres_of_topmost_atoms_μB": [{"Sc": 0.2}, {"Sc": 0.2}], "their_moment_within_spheres_in_the_crystal_μB": [{"Sc": 0.2}, {"Sc": 0.19}]}, "ground_state": {"method": "r²SCAN", "program": "dft", "energy_above_hull_meV_per_atom": 0, "magnetic_order": "antiferromagnetic"}, "notes_on_the_results": {"notes": ["Those differ slightly, which adds to the error of any difference between the runs, and can by itself fail a check.", "The remaining notes are on the crystal's structure and ground state.", "The crystal's relaxation began in space group R-3 with 20 atoms in the primitive cell, and didn't keep that symmetry.", "Without a U, the gap in r²SCAN of a compound with moments on an open d shell can be several times too narrow."]}, "run_times": {"this_property": ["The learned potential PET-OMat, first guess at the structure, which DFT may not use (40 atoms): 17 s on 4 vCPUs (AMD EPYC).", "The learned potential PET-OMat, screening and relaxations of candidate slabs, 6 runs: from 13 s (at most 96 atoms) to 4.5 min (at most 200 atoms, 9 faces) on 16 vCPUs, summing to 11 min.", "r²SCAN single point, 10 runs (spin-polarised): from 1.8 min (120 atoms, 4 k-points, cell with vacuum) to 16 min (40 atoms, 272 k-points) on 16 vCPUs, summing to 44 min.", "r²SCAN single point, 2 runs (spin-polarised): 4 s (40 atoms, 36 k-points) and 6 s (80 atoms, 6 k-points, cell with vacuum) on one H100 GPU.", "r²SCAN single point, 4 runs (200 atoms, spin-polarised, cell with vacuum): from 6.0 min (6 k-points) to 39 min (16 k-points) on 32 vCPUs (Intel Xeon), summing to 91 min.", "r²SCAN single point (40 atoms, 54 k-points, spin-polarised): 4.9 min on 4 vCPUs (Intel Xeon Platinum 8488C).", "r²SCAN relaxation in a fixed cell, 4 runs (spin-polarised, cell with vacuum): from 2.9 min (80 atoms, 6 k-points, 4 steps) to 10 min (120 atoms, 6 k-points, 4 steps) on 16 vCPUs (Intel Xeon), summing to 25 min.", "r²SCAN relaxation in a fixed cell, 3 runs (200 atoms, spin-polarised, cell with vacuum, 5 steps): from 11 min (4 k-points) to 24 min (9 k-points) on 32 vCPUs (Intel Xeon), summing to 47 min.", "r²SCAN single point with band energies, 2 runs (spin-polarised): 30 s (40 atoms, 3×3×3 k-mesh, bands at 1 k-point) and 11 min (120 atoms, 6 k-points, bands at 14 k-points, cell with vacuum) on 16 vCPUs (Intel Xeon).", "r²SCAN single point with band energies, 2 runs (200 atoms, bands at 14 k-points, spin-polarised, cell with vacuum): 29 min (6 k-points) and 31 min (16 k-points) on 32 vCPUs (Intel Xeon).", "HSE06 single point (40 atoms, 2×2×2 k-mesh, spin-polarised): 45 s on 32 vCPUs (AMD EPYC).", "HSE06 single point, 2 runs (spin-polarised, cell with vacuum): 28 min (80 atoms, 4 k-points) and 32 min (120 atoms, 2 k-points) on 16 vCPUs (Intel Xeon).", "r²SCAN single point (200 atoms, 4 k-points, spin-polarised, cell with vacuum): 61 min on 32 vCPUs (Intel Xeon).", "HSE06 single point, out of memory (120 atoms, 4 k-points, spin-polarised, cell with vacuum): 39 s on 16 vCPUs (Intel Xeon).", "Together these used 179 vCPU-hours and 10 s of an H100.", "These runs were for 4 cuts of its faces together."]}}